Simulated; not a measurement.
{"formula": "In2Se3", "space_group": "Imm2", "property": "point defect", "of": {"defect": "In on Se's site", "site": ["Se", "2a", 0, 0, 0.2767]}, "method": {"name": "r²SCAN+rVV10 supercell at one k-point, searched from several starting structures in PBEsol, corrected for its size, and set against HSE06's band edges", "program": "VASP 6.6.1, with our DFT code for the band edges and the permittivity, and pydefect 0.10.1 for the correction"}, "notes": ["Charges from +1 to −3 were calculated, in a supercell of 50 atoms whose images lie 12.3 Å apart. There, at one mean-value k-point, away from Γ, VASP relaxed 15 defect structures with PBEsol, and then, with r²SCAN+rVV10, the best at each charge that the defect held. A relaxation stops, often at its first step in the second functional, once it is predicted to gain under 4 meV more in the first or 8 meV in the second, and that gain is counted. One that runs out of steps may have up to 50 meV left. The size correction (after Kumagai and Oba) uses a static permittivity of 9.5 to 16.2 by axis. Of two sites it is on the one that is lowest at a charge of −3, by 0.15 eV in PBEsol. Its other charges were started only there, and on another site its levels may differ."], "caution": "Some of these results are doubtful; see the notes after them.", "structure": {"cell": {"a": 4.084, "b": 12.31, "c": 5.777}, "sites": [["In", "4d", 0, 0.1584, 0], ["Se", "2a", 0, 0, 0.2767], ["Se", "4d", 0, 0.3473, 0.2102]], "relaxed_in": "r²SCAN+rVV10", "starting_structure": "a guess, made by putting other elements into another crystal's structure, and relaxing or resizing it with learned potentials"}, "values": {"host_band_gap_eV": 1.13, "stable_charges": [1, -1], "further_charges_may_be_stable": true, "transition_levels": [{"charges": "+1/-1", "above_valence_band_eV": 1.08, "below_conduction_band_eV": 0.05}], "formation_energy_with_fermi_level_at_valence_band_top_eV": {"+1": 0.6, "-1": 2.77}, "formation_energy_with_fermi_level_in_mid_gap_eV": 1.17, "growth_for_these_energies": {"favours_the_defect": "most", "chemical_potentials_from_elements_at_0_K_eV": {"In": -0.8, "Se": -0.57}, "in_equilibrium_with": ["solid In₁₁Se₁₆ (structure by analogy)"]}, "opposite_growth": {"chemical_potentials_from_elements_at_0_K_eV": {"In": -1.65, "Se": 0.0}, "in_equilibrium_with": ["elemental Se"], "adds_to_formation_energy_eV": 1.42}}, "ground_state": {"method": "r²SCAN+rVV10", "program": "our DFT code", "energy_above_hull_meV_per_atom": 14, "magnetic_order": "none"}, "notes_on_the_results": {"notes": ["Aligned by the mean electrostatic potential, HSE06's valence-band top lies 0.32 eV below r²SCAN+rVV10's, and its conduction-band bottom 0.19 eV above r²SCAN+rVV10's, whose gap is 0.62 eV with the supercell's settings. Unless it is said below, a deep level stays put while those edges move, so its depth changes by that edge's shift.", "The level (+1/−1) takes more than one electron at once, but there the charge 0 lies 0.04 eV higher by a hydrogen-like estimate, so near that a negative U isn't shown.", "At a charge of −1, it has 2 In at 2.91 Å and 4 Se at 3.23 to 3.31 Å, where Se had 2 In at 2.52 Å, and lies 0.9 Å off the site. At a charge of +1, it has 3 Se at 2.73 to 3.19 Å and 2 In at 2.81 Å, where Se had 2 In at 2.52 Å, and lies 1.2 Å off the site.", "The level (+1/−1) lies so near the conduction-band bottom that the charge −1 may not be stable. Only the nearest neighbours are listed, so longer bonds may be left out.", "The remaining notes are on the crystal's structure and ground state.", "The crystal lies 14 meV per atom above another structure of this formula, one built by analogy with a form of In₂S₃, in space group I4_1/amd.", "Another structure of this formula, a measured one (COD 2106380) in space group P6_1, lies 10 meV per atom below the crystal.", "At its size, the gap in r²SCAN+rVV10 is typically 20 to 40% too narrow, by our tests, and can be under half the real one."], "on_the_method": {"known_error": "This sort of defect wasn't checked systematically, but donors' levels deeper than 0.1 eV were 0.4 eV from measured ones on average, and anion vacancies' 0.6 eV; formation energies were 0.5 eV off for Schottky and Frenkel pairs, nearly all in halides, and a like calculation of neutral oxygen vacancies was 0.8 eV off."}}, "run_times": {"this_property": ["Our DFT code, r²SCAN single point, 2 runs (5 atoms): 4 s (64 k-points) and 12 s (243 k-points) on 4 vCPUs.", "Our DFT code, r²SCAN single point with band energies, 2 runs (5 atoms, 144 k-points): 8 s (bands at 8 k-points) and 21 s (bands at 163 k-points) on 4 vCPUs.", "Our DFT code, HSE06 single point with band energies (5 atoms, 135 k-points, bands at 1 k-point): 65 s on 16 vCPUs (Intel Xeon).", "Our DFT code, r²SCAN single point with band energies (5 atoms, 135 k-points, bands at 4 k-points): 9 s on 4 vCPUs (Intel Xeon).", "Our DFT code, r²SCAN DFPT Γ-point phonons, permittivity and Born charges with their ground state (5 atoms, 243 k-points, further k-points of its own for the field's response): 67 s on 16 vCPUs (Intel Xeon).", "pydefect, finite-size charge corrections, 14 runs: 2 to 3 s each on 4 vCPUs, summing to 33 s.", "Its runs, timed or not, include those on the perfect crystal, and any on an element, but not those behind its hull of competing phases."]}}